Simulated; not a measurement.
{"formula": "ZnInON", "space_group": "Pmc2_1", "property": "Raman spectrum", "method": {"name": "harmonic modes at Γ, from force constants, Born charges and Raman tensors by perturbation theory in r²SCAN, with Placzek's formula for a powder's areas at 532 nm and 300 K, off resonance", "program": "The DFT code, with our own scripts for the modes, their symmetries and their areas", "known_error": "In our tests on 40 insulators, half of 110 measured Raman lines were met within 1.4%, and nine in ten within 7%."}, "notes": ["Strongest means of largest area. Widths aren't calculated, and a narrow line may stand taller.", "Only a few kinds of bond are examined in naming a mode's motion, so it may also stretch others.", "Stability away from Γ wasn't calculated.", "The remaining notes are on the crystal's structure and ground state.", "The gap of an oxide of Zn, Cd, In or tetravalent Sn in r²SCAN is often half the real one."], "caution": "Some of these results are doubtful; see the notes after them.", "structure": {"cell": {"a": 3.48, "b": 5.803, "c": 5.474}, "sites": [["Zn", "2a", 0, 0.1532, 0], ["In", "2b", 0.5, 0.3176, 0.4899], ["O", "2b", 0.5, 0.3267, 0.8824], ["N", "2a", 0, 0.1616, 0.3601]], "relaxed_in": "r²SCAN", "starting_structure": "a calculated one from the Open Quantum Materials Database"}, "values": {"lines_allowed_by_symmetry": 21, "strongest_line_cm-1": null, "strongest_line_percent_of_area": null, "strongest_line_efficiency_1e-9_per_cm_per_sr": null, "total_efficiency_1e-9_per_cm_per_sr": null, "lines": [{"frequency_cm-1": 72, "symmetry": "A2", "area_percent_of_strongest": null, "kinetic_energy_and_motion": "In 91%"}, {"frequency_cm-1": 84, "symmetry": "A1", "area_percent_of_strongest": null, "kinetic_energy_and_motion": "In 57%, Zn 33%"}, {"frequency_cm-1": 104, "symmetry": "A2", "area_percent_of_strongest": null, "kinetic_energy_and_motion": "Zn 94%"}, {"frequency_cm-1": 119, "symmetry": "B2", "area_percent_of_strongest": null, "kinetic_energy_and_motion": "In 57%, Zn 35%"}, {"frequency_cm-1": 129, "symmetry": "B1", "area_percent_of_strongest": null, "kinetic_energy_and_motion": "Zn 63%, In 34%"}, {"frequency_cm-1": 163, "symmetry": "A1", "area_percent_of_strongest": null, "kinetic_energy_and_motion": "Zn 59%, In 35%"}, {"frequency_cm-1": 202, "symmetry": "B2", "area_percent_of_strongest": null, "kinetic_energy_and_motion": "Zn 55%, In 41%"}, {"frequency_cm-1": 221, "symmetry": "A1", "area_percent_of_strongest": null, "kinetic_energy_and_motion": "Zn 61%, In 38%"}, {"frequency_cm-1": 249, "symmetry": "B2", "area_percent_of_strongest": null, "kinetic_energy_and_motion": "Zn 66%, In 31%"}, {"frequency_cm-1": 271, "symmetry": "B1", "area_percent_of_strongest": null, "kinetic_energy_and_motion": "O 90%"}, {"frequency_cm-1": 272, "symmetry": "A2", "area_percent_of_strongest": null, "kinetic_energy_and_motion": "O 94%"}, {"frequency_cm-1": 382, "symmetry": "A1", "area_percent_of_strongest": null, "kinetic_energy_and_motion": "O 82%"}, {"frequency_cm-1": 386, "symmetry": "B2", "area_percent_of_strongest": null, "kinetic_energy_and_motion": "O 72%, N 16%"}, {"frequency_cm-1": 425, "symmetry": "A1", "area_percent_of_strongest": null, "kinetic_energy_and_motion": "O 76%"}, {"frequency_cm-1": 449, "symmetry": "B2", "area_percent_of_strongest": null, "kinetic_energy_and_motion": "O 80%"}, {"frequency_cm-1": 539, "symmetry": "B2", "area_percent_of_strongest": null, "kinetic_energy_and_motion": "N 70%, O 25%; stretches Zn–N"}, {"frequency_cm-1": 545, "symmetry": "A1", "area_percent_of_strongest": null, "kinetic_energy_and_motion": "N 80%; stretches Zn–N"}, {"frequency_cm-1": 562, "symmetry": "A1", "area_percent_of_strongest": null, "kinetic_energy_and_motion": "N 82%, O 15%; stretches Zn–N"}, {"frequency_cm-1": 596, "symmetry": "A2", "area_percent_of_strongest": null, "kinetic_energy_and_motion": "N 91%; stretches In–N"}, {"frequency_cm-1": 596, "symmetry": "B2", "area_percent_of_strongest": null, "kinetic_energy_and_motion": "N 87%; stretches Zn–N"}, {"frequency_cm-1": 610, "symmetry": "B1", "area_percent_of_strongest": null, "kinetic_energy_and_motion": "N 91%; stretches In–N"}], "optical_modes_by_where_symmetry_allows_them": {"Raman": "4A2", "Raman and infrared": "7A1 + 3B1 + 7B2"}, "mean_electronic_permittivity": 6.95}, "ground_state": {"method": "r²SCAN", "program": "dft", "energy_above_hull_meV_per_atom": 58, "magnetic_order": "none"}, "notes_on_the_results": {"notes": ["In r²SCAN the least direct gap is only 0.49 eV, under our limit of 0.7 eV, below which a response of third order depends strongly on the gap, and may not be converged. So the lines' areas are unsettled, and nothing that rests on them counts as a value.", "By the unsettled areas, the line of largest area, at 562 cm⁻¹ and of symmetry A1, has an efficiency of 4832 × 10⁻⁹ per cm and steradian, and 42% of the area of all the transverse lines. Together, they have 11624 × 10⁻⁹ per cm and steradian.", "In the vibration at 562 cm⁻¹, with the largest move of an atom taken as 0.1 Å, the first-order changes of length include +0.01 to +0.09 Å for Zn–N (1.97 to 1.98 Å long), −0.05 Å for In–N (2.09 Å long), +0.02 Å for Zn–O (2.11 Å long) and −0.04 to +0.01 Å for In–O (2.15 Å long).", "With a least direct gap of only 0.49 eV in r²SCAN, the Raman strengths are rough, and in our test a gap of 1.2 eV gave ZnO the wrong strongest line. They grow fast as a gap narrows, so any error in the gap shows in them, and a laser of 2.33 eV that is near the real gap, or above it, gives other strengths, by resonance.", "Polar modes are given at their transverse frequencies, with only the Raman area that is scattered within about 15 cm⁻¹ of those. Their longitudinal and oblique waves scatter at other frequencies, up to 667 cm⁻¹, and are left out of the lines, the total and the shares."]}, "run_times": {"this_property": ["r²SCAN DFPT Γ-point phonons, permittivity and Born charges with their ground state (8 atoms, 350 k-points, further k-points of its own for the field's response): 97 s on 16 vCPUs (Intel Xeon).", "r²SCAN DFPT Raman tensors and χ⁽²⁾ with their ground state (8 atoms, 140 k-points, 1,170-point k-mesh for the density and further k-points of its own for the field's response): 7.0 min on 16 vCPUs (Intel Xeon).", "Together these used 2.3 vCPU-hours."]}}